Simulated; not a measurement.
{"formula": "Hf3TiPt4", "space_group": "Pm", "property": "electric field gradients and quadrupole couplings", "method": {"name": "r²SCAN", "program": "dft", "known_error": "These runs use's own PAW data, which differ from the ground state's."}, "notes": ["The gradients are for atoms at rest. Vzz is the tensor's principal value of largest size. A coupling is the size of eQVzz/h, for the isotope's tabulated quadrupole moment Q (Stone, IAEA, INDC(NDS)-0833, 2021). A site's number counts its element's sites in the structure's order.", "Spin–orbit coupling is left out, which can move the gradients at and beside Hf and Pt. In our tests it moved some heavy elements' by next to nothing, and Bi's in Bi₂Se₃ by over half."], "caution": "Some of these results are doubtful; see the notes after them.", "structure": {"cell": {"a": 5.383, "b": 4.33, "c": 6.199, "beta": 90.96}, "sites": [["Hf", "1a", 0, 0, 0], ["Hf", "1a", 0.2149, 0, 0.4988], ["Hf", "1b", 0.5068, 0.5, 0.8523], ["Ti", "1b", 0.7174, 0.5, 0.3484], ["Pt", "1a", 0.5264, 0, 0.14], ["Pt", "1a", 0.6981, 0, 0.6162], ["Pt", "1b", 0.019, 0.5, 0.7151], ["Pt", "1b", 0.1938, 0.5, 0.2218]], "relaxed_in": "r²SCAN", "starting_structure": "a guess, made by putting other elements into another crystal's structure, and relaxing or resizing it with learned potentials"}, "values": {"sites": {"Hf1": {"Vzz_1e21_V_per_m2": -13.2, "asymmetry": 0.92, "isotope": "177Hf", "quadrupole_coupling_size_MHz": 1077, "highest_NQR_line_MHz": 210}, "Hf2": {"Vzz_1e21_V_per_m2": 16.1, "asymmetry": 0.88, "isotope": "177Hf", "quadrupole_coupling_size_MHz": 1313, "highest_NQR_line_MHz": 258}, "Hf3": {"Vzz_1e21_V_per_m2": -15.2, "asymmetry": 0.95, "isotope": "177Hf", "quadrupole_coupling_size_MHz": 1238, "highest_NQR_line_MHz": 239}, "Ti": {"Vzz_1e21_V_per_m2": 2.83, "asymmetry": 0.88, "isotope": "49Ti", "quadrupole_coupling_size_MHz": 16.9, "highest_NQR_line_MHz": 3.32}, "Pt1": {"Vzz_1e21_V_per_m2": 25.3, "asymmetry": 0.05, "Vzz_axis": "at 80° to its shortest bond (to Hf)"}, "Pt2": {"Vzz_1e21_V_per_m2": 28.4, "asymmetry": 0.27, "Vzz_axis": "at 83° to its shortest bond (to Hf)"}, "Pt3": {"Vzz_1e21_V_per_m2": 32.3, "asymmetry": 0.0, "Vzz_axis": "at 89° to its shortest bond (to Hf)"}, "Pt4": {"Vzz_1e21_V_per_m2": 32.2, "asymmetry": 0.28, "Vzz_axis": "at 88° to its shortest bond (to Ti)"}}}, "ground_state": {"method": "r²SCAN", "program": "dft", "energy_above_hull_meV_per_atom": 27, "magnetic_order": "none"}, "notes_on_the_results": {"notes": ["By Löwdin's projections in the DFT code, Pt2's d orbitals hold 8.89 electrons, and dxy + dx²−y² − (dxz + dyz)/2 − dz² is −0.07, with z along the axis of Vzz; Pt3's d orbitals hold 8.87 electrons, and dxy + dx²−y² − (dxz + dyz)/2 − dz² is −0.06, with z along the axis of Vzz; Pt4's d orbitals hold 8.88 electrons, and dxy + dx²−y² − (dxz + dyz)/2 − dz² is −0.06, with z along the axis of Vzz. These counts move charge from anions to cations, so they compare only between sites with like neighbours, and to about 0.03 electron. A positive imbalance makes Vzz more positive, but uneven p orbitals, which aren't counted, often outweigh it.", "The gradient at Pt1, Pt2, Pt3 and Pt4 is what is left of large parts that cancel.", "At Hf1, Hf2, Hf3 and Ti, a coarser mesh of k-points may change the gradient by up to a quarter, or by 0.04 × 10²¹ V/m² where it is small.", "We haven't compared a gradient at Pt1, Pt2, Pt3 and Pt4 with measurement, so the known error doesn't cover it.", "Where the asymmetry is near 1, Vzz's sign and axis say little."]}, "run_times": {"this_property": ["r²SCAN single point with electric field gradients (8 atoms, 2,772 k-points): 4.1 min on 16 vCPUs (Intel Xeon).", "r²SCAN single point with electric field gradients on a coarser k-mesh as a check (8 atoms, 1,296 k-points): 2.1 min on 4 vCPUs (Intel Xeon).", "r²SCAN single point (8 atoms, 588 k-points): 37 s on 16 vCPUs (AMD EPYC).", "Together these used 85 vCPU-minutes."]}}